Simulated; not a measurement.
{"formula": "BiInSe3", "space_group": "Cmc2_1", "property": "Seebeck coefficient against doping and temperature", "of": {"carriers": "holes"}, "method": {"name": "Boltzmann equation at a constant relaxation time, on r²SCAN's bands with spin–orbit coupling and without rVV10", "program": "The DFT code and BoltzTraP2 26.3.1", "known_error": "In our tests on 18 doped crystals with gaps under 1 eV in r²SCAN, it missed 76 measured coefficients by 24 μV/K in the median, and nine in ten by under 100. Our checks add no k-points between the lines that a note describes, so a value can occasionally be off by several times what they show, above all where many bands cross near an edge, as in a supercell."}, "notes": ["Each mass is that of one parabolic band with as many holes and the same conductivity or Seebeck coefficient. Those are of the holes alone, and count the undoped crystal's own among them.", "The values without an axis are for grains of all orientations side by side.", "While one sign of carrier conducts, the coefficient depends on how the relaxation time changes with energy, and not on its length. The second set of values has scattering in proportion to the density of states, which in doped crystals missed measurements by more, nearly always falling short, and sometimes had the wrong sign.", "The highest power factor is sought among the dopings of 10¹⁷ to 10²¹ per cm³ that give the coefficient the carriers' own sign, and leave the Fermi level within 0.5 eV of the gap.", "Doping only moves the Fermi level in the static crystal's bands, which is crude at 10²¹ per cm³. Phonon drag and polarons are left out, and whether the crystal can be so doped or so heated isn't calculated.", "The remaining notes are on the crystal's structure and ground state.", "Without spin–orbit coupling, the gap in r²SCAN+rVV10 of a compound of Pb, Bi or Po can be far wider than the real one, as it is in PbTe and Bi₂Te₃.", "With spin–orbit coupling a gap in r²SCAN+rVV10 is usually too narrow, so it needn't be nearer the real one than the gap without."], "caution": "Some of these results are doubtful; see the notes after them.", "structure": {"cell": {"a": 3.973, "b": 20.005, "c": 7.055}, "sites": [["Bi", "4a", 0, 0.1527, 0], ["In", "4a", 0, 0.3497, 0.0138], ["Se", "4a", 0, 0.0824, 0.3436], ["Se", "4a", 0, 0.2397, 0.6437], ["Se", "4a", 0, 0.4256, 0.3335]], "relaxed_in": "r²SCAN+rVV10", "starting_structure": "a calculated one from the Alexandria database"}, "values": {"net_doping_per_cm3": [1e+18, 1e+19, 1e+20, 1e+21], "seebeck_coefficient_microvolt_per_K": {"300 K": [499, 312, 173, 61], "600 K": [653, 456, 269, 107], "900 K": [565, 515, 321, 140]}, "seebeck_coefficient_with_scattering_by_density_of_states_microvolt_per_K": {"300 K": [378, 188, 46, 19], "600 K": [516, 321, 143, 44], "900 K": [null, 394, 215, 73]}, "seebeck_coefficient_by_axis_microvolt_per_K": {"a": {"300 K": [540, 352, 202, 67], "600 K": [678, 481, 289, 111], "900 K": [593, 527, 332, 142]}, "b": {"300 K": [495, 308, 167, 37], "600 K": [639, 442, 255, 101], "900 K": [454, 511, 320, 153]}, "c": {"300 K": [464, 275, 136, 56], "600 K": [617, 420, 238, 99], "900 K": [567, 492, 300, 130]}}, "conductivity_over_relaxation_time_1e18_per_ohm_m_s": {"300 K": [0.047, 0.46, 4.2, 29], "600 K": [0.035, 0.34, 3.3, 25], "900 K": [0.031, 0.27, 2.6, 21]}, "conductivity_over_relaxation_time_by_axis_1e18_per_ohm_m_s": {"a": {"300 K": [0.056, 0.57, 6.1, 55], "600 K": [0.055, 0.55, 5.5, 47], "900 K": [0.053, 0.47, 4.6, 39]}, "b": {"300 K": [0.022, 0.21, 1.9, 10], "600 K": [0.015, 0.15, 1.4, 9.1], "900 K": [0.014, 0.11, 1.0, 8.2]}, "c": {"300 K": [0.063, 0.6, 4.4, 20], "600 K": [0.034, 0.33, 3.0, 18], "900 K": [0.026, 0.23, 2.1, 16]}}, "undoped_seebeck_coefficient_microvolt_per_K": {"600 K": -310, "900 K": -207}, "undoped_seebeck_coefficient_with_scattering_by_density_of_states_microvolt_per_K": {"600 K": -736, "900 K": -487}, "undoped_seebeck_coefficient_by_axis_microvolt_per_K": {"a": {"600 K": -266, "900 K": -160}, "b": {"600 K": -576, "900 K": -378}, "c": {"600 K": null, "900 K": -154}}, "undoped_conductivity_over_relaxation_time_1e18_per_ohm_m_s": {"600 K": 0.00042, "900 K": 0.019}, "undoped_conductivity_over_relaxation_time_by_axis_1e18_per_ohm_m_s": {"a": {"600 K": 0.00063, "900 K": 0.031}, "b": {"600 K": 0.00032, "900 K": 0.013}, "c": {"600 K": 0.00031, "900 K": 0.014}}, "undoped_carriers_of_each_sign_per_cm3": {"600 K": 3800000000000000.0, "900 K": 2.4e+17}, "fermi_level_below_the_valence_band_top_eV": {"300 K": [-0.07, -0.01, 0.07, 0.2], "600 K": [-0.23, -0.11, 0.01, 0.18], "900 K": [-0.43, -0.25, -0.07, 0.15]}, "conductivity_mass_in_electron_masses": {"300 K": [0.6, 0.61, 0.68, 0.99], "600 K": [0.82, 0.82, 0.86, 1.1], "900 K": [1.1, 1.1, 1.1, 1.3]}, "seebeck_mass_in_electron_masses": {"300 K": [1.0, 1.1, 1.6, 2.1], "600 K": [1.7, 1.7, 1.8, 2.0], "900 K": [1.8, 1.9, 1.9, 1.8]}, "highest_power_factor_over_relaxation_time_1e10_W_per_m_K2_s": {"300 K": 16, "600 K": 33, "900 K": 44}, "doping_at_that_power_factor_per_cm3": {"300 K": 3e+20, "600 K": 4e+20, "900 K": 6e+20}, "seebeck_coefficient_at_that_power_factor_microvolt_per_K": {"300 K": 118, "600 K": 161, "900 K": 175}, "gap_of_these_bands_eV": 0.95}, "ground_state": {"method": "r²SCAN+rVV10", "program": "dft", "energy_above_hull_meV_per_atom": 24, "magnetic_order": "none"}, "notes_on_the_results": {"notes": ["The undoped crystal's own electrons and holes change the coefficient by 10 μV/K or more up to 10¹⁸ per cm³ at 900 K, and the second set's often at heavier doping and lower temperature too. Those values hang on the gap, and on giving electrons and holes the same relaxation time. r²SCAN usually makes a gap too narrow. HSE06 gives these bands a gap of 1.15 eV.", "The bands have a gap of 0.95 eV, against a gap of 1.25 eV without spin–orbit coupling.", "Within 0.3 eV of their top, the valence bands have maxima at a point near k = (0.2, 0.99, 0) (2 valleys, in one spin–orbit branch), at a point near k = (0.11, 0.99, 0.37) (4 valleys, in one spin–orbit branch, 0.07 eV lower), at a point near k = (0.2, 0.99, 0) (2 valleys, in one spin–orbit branch, 0.10 eV lower), at a point near k = (0.11, 0.99, 0.33) (4 valleys, in one spin–orbit branch, 0.10 eV lower) and further off at other points. Here k is in the reciprocal axes of the conventional cell. Valleys with a barrier of under 15 meV between them count as one. Where the coupling parts the spins, a valley that is named for a point may lie beside it. Where two bands cross, the interpolation can make the crossing look like a valley.", "The sums count the calculated bands' states within 1.2 eV of the band edges, with BoltzTraP2's limit on the Fermi function's argument (fd._FD_XMAX) set to 60. For the second set, our script finds the mean squared velocity at each energy in bins of 0.005 meV, on up to eight randomly shifted k-meshes.", "BoltzTraP2 interpolated the bands from 1,324 k-points that symmetry leaves distinct, and misses further points near the edges by about 1 meV. The crystal's lattice planes lie up to 10.0 Å apart, so each k-point near a band edge was put on a line of 16 across the zone, at right angles to those planes. As a check, the sums were repeated with lines of half as many, and with a Fourier series that is smoother from one line to the next, each time with other random shifts. That changes the given tables of Seebeck coefficients and conductivities by 2% or less, with a coefficient's size taken as at least 86 μV/K and at most 500. Any that it changes by over 5%, or doesn't give, is null, as is an axis's coefficient wherever its conductivity is. So is any mass or power factor that rests on one, or itself changes by over 10%, or whose best doping isn't settled.", "The undoped values hang on the gap, and the coefficient above all on the assumption that electrons and holes have the same relaxation time. At 600 K they hold only for a perfect crystal, since a real one's defects can outnumber so few carriers. At 300 K so few carriers cross the gap that they aren't given.", "The remaining notes are on the crystal's structure and ground state.", "Another structure of this formula, one built by analogy in space group P2_1/m, lies 22 meV per atom below the crystal."]}, "run_times": {"this_property": ["r²SCAN single point, 2 runs (10 atoms): 12 s (36 k-points) and 31 s (144 k-points) on 4 vCPUs (AMD EPYC).", "r²SCAN single point with band energies, 2 runs (10 atoms, 36 k-points): 19 s (bands at 15 k-points) and 38 s (bands at 66 k-points) on 4 vCPUs (AMD EPYC).", "r²SCAN+SOC single point with band energies, 4 runs (10 atoms, 36 k-points): from 13 s (bands at 6 k-points) to 99 s (bands at 169 k-points) on 16 vCPUs (AMD EPYC), summing to 3.7 min.", "r²SCAN+SOC single point with band energies, 4 runs (10 atoms, 36 k-points, bands at 244 k-points): 2.8 to 6.2 min each on 16 vCPUs (Intel Xeon), summing to 20 min.", "BoltzTraP2, band interpolation and Boltzmann transport, 3 runs (10 atoms, 22 bands): from 31 s to 49 s (both of those: 1,324 irreducible k-points) on 4 vCPUs (AMD EPYC), summing to 1.9 min.", "BoltzTraP2, band interpolation and search for valleys (10 atoms, 22 bands, 354 irreducible k-points): 8 s on 4 vCPUs (AMD EPYC).", "Together these used 6.5 vCPU-hours."]}}